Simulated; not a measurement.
{"formula": "ZrSiS", "space_group": "P4/nmm", "property": "Bader charges", "method": {"name": "r²SCAN, with Bader's analysis of the density", "program": "our DFT code", "known_error": "In our tests on over 100 crystals, our DFT code's and VASP's mean charges of an element differed by 0.01 e in the median, and by about 0.3 e at most, in perchlorates, where our DFT code's match a calculation with all the electrons."}, "notes": ["A Bader charge is not an oxidation state: in a salt it's usually smaller, and in an alloy it also counts how the atoms share the space.", "Our own script averages the atoms' charges, and gives any maximum of the density on a bond between two like atoms of a non-metal or metalloid to those atoms.", "Electrons between the atoms, as in an electride, count as an atom's unless the density has a maximum there."], "values": {"mean_charges_e": {"Zr": 1.8, "Si": -0.6, "S": -1.2}, "mean_basin_volumes_Å3": {"Zr": 12.9, "Si": 17.5, "S": 20.9}}, "structure": {"origin_choice": 2, "cell": {"a": 3.549, "c": 8.145}, "sites": [["Zr", "2c", 0.25, 0.25, 0.2684], ["Si", "2a", 0.75, 0.25, 0], ["S", "2c", 0.25, 0.25, 0.6228]], "relaxed_in": "r²SCAN", "starting_structure": "a measured one from the Crystallography Open Database"}, "ground_state": {"method": "r²SCAN", "program": "our DFT code", "energy_above_hull_meV_per_atom": 0, "magnetic_order": "none"}, "run_times": {"this_property": ["Our DFT code, r²SCAN single point with Bader charges (6 atoms, 800 k-points): 5 s on 4 vCPUs (AMD EPYC)."]}}